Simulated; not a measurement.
{"material": "A free film of polar orthorhombic (Pca2₁) HfO2 with (101) faces, 12 layers of cations thick, at its crystal's own lattice, bare", "series": ["A free film of polar orthorhombic (Pca2₁) HfO2 with (101) faces, at its crystal's own lattice, bare. What changes is the thickness.", "A free film of HfO2 with faces that come from the fluorite cube's {110}, 12 layers of cations thick, at its crystal's own lattice, bare. What changes is the phase and its face.", "A free film of a compound in the phase polar orthorhombic (Pca2₁) with (101) faces, 12 layers of cations thick, at its crystal's own lattice, bare. What changes is the compound.", "A free film of polar orthorhombic (Pca2₁) HfO2 with (101) faces, 12 layers of cations thick, at its crystal's own lattice. What changes is what cancels the polarisation's bound charge."], "method": "Plane-wave PAW DFT in VASP 6.6.1, with static nuclei and a 600 eV cutoff, on a neutral periodic film of Hf24O48 with 14 Å of vacuum and a dipole correction. It was cut from the crystal's r²SCAN+rVV10 structure (indexed on a cell of 5.225, 5.015 and 5.038 Å at 90.0°, 90.0° and 90.0°), with a face of 5.015 × 7.258 Å at 90.0°. Energies are on a 2×1 k-mesh that is shifted off Γ. Levels are on a 2×2 one with Γ, which can miss a band's edge, and so are HSE06's energies, as differences from r²SCAN+rVV10's. One-shot HSE06 is HSE06's energy and levels on r²SCAN+rVV10's orbitals, without self-consistency. There is no vibrational energy, substrate or electrode. The learned potential PET-MAD, with an electrostatic term of ours, relaxed 464 arrangements of a face on 1 cut between the layers of cations, with the inside held, and then 44 whole films. It also relaxed 16 starts made from the forms that like films take at another thickness or strain, in a smaller cell or in a like compound. With steps from PET-MAD, r²SCAN+rVV10 relaxed 7 structures, and this is the lowest that keeps the phase. The others ended +0.00, -0.01, +0.03, -0.14, -1.15 and -1.89 eV from it. One that only DFT keeps may have little or no barrier against leaving its phase. No larger cell was searched, and no other phase unless this film or a like one fell into it. Every atom was free, with no symmetry. The other functionals' values are single points on that structure and on its crystal's. By our own marks, a film keeps its phase if at most a twentieth of its middle layers' bonds break, as few are new, and as vectors they lie within 0.35 Å of the crystal's on average. A bond that moves by over 1.2 Å counts as broken.", "known_errors": ["r²SCAN+rVV10's bare surface energies, as means over Wulff shapes, against 17 measured on oxides, nearly all by calorimetry on powders: 28% off on average (our mark is 25%), and 7 are too large in size; the changes between them are 79% off (mark 50%), and 37 of 49 go the right way. This missed our marks. The measurements disagree too: monoclinic ZrO2 has 3.45 J/m² by its heat of solution (Radha et al., 2009), and 1.93 by that of adsorbing water (Drazin and Castro, 2015).", "r²SCAN+rVV10's shifts of the outer atoms, against 18 from diffraction on TiO2, Al2O3, MgO and ZnO: 64% off on average (our mark is 40%), and 12 are too large in size; 16 of 18 have the right sign. This missed our marks.", "The crystals' ionisation energies in HSE06, one-shot or self-consistent, against 9 from photoemission on oxides and GaN: 7% off on average (our mark is 10%), and 3 are too large in size; the changes between them are 71% off (mark 50%), and 24 of 27 go the right way. This missed our marks.", "A search with twice the effort, from another seed, found a lower form, by over 0.02 J/m², in 0 of 40 bare films that keep their phase. The largest gain was 0.00 J/m², or 0% of their mean surface energy.", "The records give the forms so found, but a film with no such start may have missed as much.", "In PBEsol, Quantum ESPRESSO's energies for each area differ from VASP's by 1.1% on average, in 82 of our bare films.", "On average over the 348 of our bare HfO2 films that had both, one-shot HSE06 differs from self-consistent HSE06 by 0.3% in the energy for each area, +0.05 eV (+0.6%) in the ionisation energy and +0.13 eV (+2.5%) in the gap.", "Another code, our DFT code, with its own PAW files, puts the polar, antipolar and tetragonal crystals' r²SCAN+rVV10 energies over the monoclinic's within 2.1 meV per cation of VASP's, and within 3.5%."], "doubts": ["Some of these results are doubtful; see the notes after them."], "thickness_at_the_crystal's_density_nm": 2.18, "r²SCAN+rVV10_phase": "Of the 81 bonds that its middle has as cut, it has broken 0, and it has made 0 new. As vectors they lie 0.16 Å from the crystal's. The coordination there is 6.5. So it keeps its phase. It is only metastable, as another film that was found lies 1.89 eV a cell (79 meV per cation) lower in r²SCAN+rVV10, at the same lattice. Of the 81 bonds that that one's middle has as cut, it has broken 20, and it has made 8 new. As vectors they lie 0.73 Å from the crystal's. The coordination there is 6.8. So it has left its phase, as it was cut. Of the compound's crystals that we calculated, each turned and strained to fit, the nearest to its middle is polar orthorhombic (Pca2₁), with the atoms a root-mean-square 0.02 Å off, and the next is rhombohedral (R3), at 0.29 Å. So it may be the same phase turned or shifted.", "energies": {"about": "The film's energy over that of its crystal, for the area of its two faces, so it's their mean.", "excess_energy_J_per_m2": {"r²SCAN+rVV10": 2.519, "r²SCAN": 2.233, "PBEsol": 2.11, "LDA": 2.362, "one-shot HSE06": 2.052, "spread_as_percent_of_the_main_value": 19}, "the_compound's_usual_phase": "monoclinic (P2₁/c)", "the_film's_energy_over_that_phase's_crystal_meV_per_cation": {"r²SCAN+rVV10": 521.6, "r²SCAN": 484.4, "PBEsol": 459.4, "LDA": 495.7, "one-shot HSE06": 460.4}, "its_own_crystal's_part_of_that_meV_per_cation": {"r²SCAN+rVV10": 44.8, "r²SCAN": 61.7, "PBEsol": 60.0, "LDA": 48.6, "one-shot HSE06": 71.9}}, "r²SCAN+rVV10_stress": {"about": "The film's stress beyond its crystal's, as the mean of its two faces. It's positive where a face would shrink, and x is along the cell's first axis.", "excess_stress_N_per_m": {"xx": -3.58, "yy": 2.48, "xy": -0.12}}, "r²SCAN+rVV10_polarisation": {"the_crystal's_bound_charge_by_formal_charges": "0.91 e on each face of the cell (40 μC/cm²), positive on the bottom", "cations'_mean_shift_against_the_anions_along_x_y_and_the_normal_A": {"in_the_crystal": [0.0, -0.199, -0.207], "in_the_film's_middle": [-0.001, -0.164, -0.072]}, "about_that_shift": "The film's is the crystal's, plus the mean change in each middle cation's offset from the centre of the 8 anions that are its nearest in the unstrained crystal.", "that_shift_in_the_middle_along_the_crystal's_as_percent_of_it": 57}, "levels_eV": {"the_top's_vacuum_over_the_bottom's": {"r²SCAN+rVV10": 4.11, "r²SCAN": 4.12, "PBEsol": 3.78, "LDA": 3.74}, "about_the_edges": "Against the vacuum beside each face. The film's own edges are its last filled and first empty levels, wherever in the film they lie. The crystal's edges are those of the bulk, placed by the mean potential at the middle layers' cations, so they leave out surface states and confinement.", "the_film's_own_edges": {"r²SCAN+rVV10": {"top": {"ionisation_energy": 6.76, "electron_affinity": 5.99}, "bottom": {"ionisation_energy": 2.66, "electron_affinity": 1.88}, "gap": 0.77}, "one-shot HSE06": {"top": {"ionisation_energy": 7.54, "electron_affinity": 5.71}, "bottom": {"ionisation_energy": 3.43, "electron_affinity": 1.6}, "gap": 1.83}}, "the_crystal's_edges": {"r²SCAN+rVV10": {"top": {"ionisation_energy": 8.79, "electron_affinity": 3.88}, "bottom": {"ionisation_energy": 4.69, "electron_affinity": -0.23}, "gap": 4.91}, "one-shot HSE06": {"top": {"ionisation_energy": 9.55, "electron_affinity": 3.39}, "bottom": {"ionisation_energy": 5.44, "electron_affinity": -0.71}, "gap": 6.15}}, "a_triplet's_energy_over_this_state_in_r²SCAN+rVV10": "about 4.3. "}, "r²SCAN+rVV10_structure": {"about": "Coordinations are Hoppe's effective ones, with their weighted bond lengths. An anion's charge is Bader's, with its hydrogens'. A face's anions are those down to 1.2 Å under its outer layer of cations.", "space_group_within_0.05_A": "P1", "its_cut_leaves_two_like_faces": false, "the_crystal": {"coordination": 6.8, "bond_A": 2.131, "bader_charge_e": 2.66, "anions": ["4 O on 3 cations at 2.10 Å, -1.32 e", "4 O on 4 cations at 2.17 Å, -1.34 e"]}, "layers_of_cations_from_the_top": {"coordination": [4.9, 6.1, 6.4, 6.4, 6.5, 6.5, 6.5, 6.6, 6.6, 6.7, 6.6, 5.3], "bond_A": [2.063, 2.101, 2.122, 2.116, 2.117, 2.119, 2.119, 2.122, 2.121, 2.125, 2.119, 2.061], "bader_charge_e": [2.59, 2.64, 2.67, 2.66, 2.66, 2.66, 2.66, 2.66, 2.66, 2.66, 2.64, 2.57]}, "spacings_between_them_A": [1.6, 1.944, 1.871, 1.828, 1.843, 1.839, 1.831, 1.846, 1.76, 2.025, 1.358], "their_changes_from_the_crystal's_percent": [-11.8, 7.2, 3.2, 0.8, 1.6, 1.4, 1.0, 1.8, -3.0, 11.7, -25.1], "each_face's_anions_and_any_foreign_ones_inside": {"top": ["2 O on 2 cations at 1.98 Å, -1.24 e", "3 O on 3 cations at 2.12 Å, -1.30 e"], "bottom": ["1 O on 2 cations at 2.00 Å, -1.26 e", "3 O on 3 cations at 2.13 Å, -1.32 e"]}, "cell_A": [[5.015, 0.0, 0.0], [0.0, 7.258, 0.0], [0.0, 0.0, 35.2]], "fractional_positions": {"O": "0.8634 0.9408 0.8014; 0.5403 0.4235 0.7811; 0.0312 0.5526 0.7775; 0.4397 0.9599 0.7691; 0.0345 0.1851 0.7434; 0.4502 0.6839 0.7243; 0.9195 0.8107 0.7239; 0.5141 0.2179 0.7199; 0.9529 0.4546 0.6934; 0.5316 0.9484 0.6728; 0.0530 0.0632 0.6684; 0.4940 0.4786 0.6641; 0.0594 0.7118 0.6397; 0.4741 0.2079 0.6207; 0.9474 0.3252 0.6168; 0.5300 0.7409 0.6142; 0.9482 0.9714 0.5861; 0.5331 0.4699 0.5681; 0.0601 0.5877 0.5641; 0.4727 0.9990 0.5624; 0.0561 0.2336 0.5341; 0.4702 0.7309 0.5158; 0.9426 0.8479 0.5115; 0.5304 0.2577 0.5103; 0.9454 0.4936 0.4818; 0.5314 0.9907 0.4636; 0.0592 0.1073 0.4592; 0.4690 0.5172 0.4585; 0.0571 0.7539 0.4294; 0.4706 0.2514 0.4116; 0.9417 0.3667 0.4073; 0.5356 0.7749 0.4065; 0.9547 0.0116 0.3755; 0.5347 0.5104 0.3594; 0.4702 0.0334 0.3559; 0.0608 0.6249 0.3551; 0.0593 0.2782 0.3263; 0.4615 0.7724 0.3079; 0.5421 0.2853 0.3031; 0.9361 0.8767 0.3023; 0.9861 0.5349 0.2656; 0.5207 0.0282 0.2559; 0.4844 0.5402 0.2558; 0.0417 0.1339 0.2541; 0.9873 0.8110 0.2148; 0.4172 0.2834 0.2045; 0.4678 0.7867 0.2029; 0.9109 0.3966 0.1986", "Hf": "0.7075 0.1661 0.7747; 0.7270 0.7238 0.7733; 0.2448 0.4424 0.7380; 0.2599 0.9653 0.7192; 0.7390 0.6947 0.6763; 0.7344 0.2371 0.6704; 0.2643 0.9592 0.6236; 0.2721 0.4916 0.6168; 0.7415 0.2180 0.5723; 0.7326 0.7514 0.5643; 0.2632 0.4781 0.5194; 0.2694 0.0119 0.5124; 0.7383 0.7378 0.4671; 0.7329 0.2713 0.4603; 0.2665 0.9966 0.4150; 0.2676 0.5304 0.4083; 0.7362 0.2553 0.3627; 0.7350 0.7884 0.3557; 0.2779 0.5094 0.3117; 0.2568 0.0484 0.3067; 0.7198 0.7748 0.2574; 0.7206 0.3032 0.2460; 0.2047 0.5576 0.2139; 0.2640 0.0262 0.2122"}}, "notes_on_the_results": {"doubts": ["By formal charges, the crystal's polarisation and any moved ions leave over 11 μC/cm² on each face. So its energy and stress include those of the field and the changed polarisation throughout it, and aren't its faces' own.", "Any faces with which it leaves its phase are passed over, so its faces needn't be those that it has at other thicknesses.", "No barrier towards the lower film was calculated, so this one may only rest on a shoulder on the way there."]}, "run_times": ["a crystal's r²SCAN+rVV10 relaxation in VASP, with steps from PET-MAD, 6 runs (12 atoms): 264 to 519 s each on 8 vCPUs (AMD EPYC).", "a search of the faces with the learned potential PET-MAD, 2 runs (72 atoms): 384 to 567 s each on 16 vCPUs (AMD EPYC, Intel Xeon).", "a film's r²SCAN+rVV10 relaxation in VASP, with steps from PET-MAD, 14 runs (72 atoms): 762 to 8,532 s each on 16 vCPUs (AMD EPYC, Intel Xeon).", "relaxations with the learned potential PET-MAD, 4 runs (72 atoms): 99 to 187 s each on 8 vCPUs (AMD EPYC, Intel Xeon).", "a film's single points in VASP, in r²SCAN+rVV10, r²SCAN, PBEsol and the LDA, with Bader's charges by critic2 (72 atoms): 1,744 s on 16 vCPUs (Intel Xeon).", "a film's r²SCAN+rVV10 single point in VASP, as a triplet (72 atoms): 2,502 s on 16 vCPUs (AMD EPYC).", "a film's one-shot HSE06 single point in VASP, after one in r²SCAN+rVV10 (72 atoms): 1,562 s on 16 vCPUs (AMD EPYC).", "a crystal's single points in VASP, in r²SCAN+rVV10, r²SCAN, PBEsol and the LDA, with Bader's charges by critic2, 2 runs (12 atoms): 183 to 257 s each on 8 vCPUs (AMD EPYC).", "a crystal's one-shot HSE06 single point in VASP, after one in r²SCAN+rVV10, 3 runs (12 atoms): 124 to 227 s each on 8 vCPUs (AMD EPYC).", "a crystal's r²SCAN+rVV10 relaxation in VASP, with steps from PET-MAD, 3 runs (12 to 24 atoms): 415 to 482 s each on 16 vCPUs (AMD EPYC).", "a crystal's single points in VASP, in r²SCAN+rVV10, r²SCAN, PBEsol and the LDA, with Bader's charges by critic2 (12 atoms): 176 s on 16 vCPUs (AMD EPYC)."]}